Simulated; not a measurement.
{"formula": "TiMnFeGa", "space_group": "F-43m", "property": "magnetocrystalline anisotropy and orbital moments", "method": {"name": "r²SCAN with spin–orbit coupling, by second variation with a local stand-in for r²SCAN's exchange–correlation kernel in the spins' response", "program": "dft", "known_error": "We haven't tested its orbital moments against measurements."}, "notes": ["Orbital moments are means over a site's atoms, within atomic spheres, in second variation, and positive where parallel to the atom's spin.", "The finest k-mesh has 729 points, with 43 empty bands and a smearing of 0.1 eV.", "The remaining notes are on the crystal's structure and ground state.", "r²SCAN puts the magnetic metals Cr, Fe and Co too low in energy beside many of their compounds, so one that has been made can seem unstable, most of all where that element is among its competing phases.", "r²SCAN can give a metal moments that are too large, or that the real one lacks, and can choose the wrong order."], "structure": {"cell": {"a": 6.027}, "sites": [["Ti", "4a", 0, 0, 0], ["Mn", "4c", 0.25, 0.25, 0.25], ["Fe", "4d", 0.75, 0.75, 0.75], ["Ga", "4b", 0.5, 0.5, 0.5]], "relaxed_in": "r²SCAN", "starting_structure": "a calculated one from the Open Quantum Materials Database"}, "values": {"anisotropy_constant_MJ_per_m3": null, "spin_magnetisation_T": 0.91, "orbital_moments_μB": {"spins along a": {"Ti": -0.017, "Mn": 0.009, "Fe": 0.05}}}, "ground_state": {"method": "r²SCAN", "program": "dft", "energy_above_hull_meV_per_atom": 37, "magnetic_order": "ferrimagnetic"}, "notes_on_the_results": {"notes": ["Spin–orbit coupling is added to the collinear state by second variation. In r²SCAN the spin moments within atomic spheres are Ti −1.05, Mn 3.32, Fe 2.45, Ga −0.06 μB.", "The crystal and its order are cubic, so to second order in the coupling no direction is favoured. The fourth-order constant that is left isn't calculated. In a metal it is usually some hundredths of a MJ/m³, but can be much more where an atom has a large orbital moment."]}, "run_times": {"this_property": ["r²SCAN single point with force-theorem magnetic anisotropy (4 atoms, 9×9×9 k-mesh, spin-polarised): 29 s on 4 vCPUs (AMD EPYC)."]}}